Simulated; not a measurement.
{"formula": "MnPd3Cu4", "space_group": "I4/mmm", "property": "relaxed structure and formation energy", "method": {"name": "r²SCAN", "program": "dft", "known_error": "On magnetic metals in our tests, it missed measured formation enthalpies by 0.08 eV per atom and volumes by 2% on average. Its competing phases and elements may have used any of our builds. Put on one zero, their energies agreed within 0.13 meV per atom in nine of ten, but about one magnetic run in fifty ended in another state."}, "notes": ["A learned potential took the relaxation's first steps, and DFT finished it. No distortion of lower symmetry was looked for, except any that an order of spins or orbitals brings, so the crystal may be unstable against one.", "The hull is built from a list of measured and predicted phases of these elements, in the same method. Most of those were relaxed by a learned potential and then loosely by DFT, which in a few left the potential's cell as it was.", "In our tests the cohesive energies of 22 transition metals missed by 0.4 eV per atom on average, and a compound carries its elements' errors in proportion.", "The states at the Fermi level are averaged over about 0.1 eV.", "A label such as Pd1 counts that element's sites, in the structure's order.", "The formation energy is relative to antiferromagnetic δ-Mn (lower in r²SCAN than its usual form), fcc Pd (ferromagnetic in r²SCAN, unlike the real metal; the moments lower that metal by about 10 meV per Pd atom) and fcc Cu.", "r²SCAN can give a metal moments that are too large, or that the real one lacks, and can choose the wrong order."], "caution": "Some of these results are doubtful; see the notes after them.", "values": {"formation_energy_eV_per_atom": -0.169, "energy_above_hull_meV_per_atom": 64, "cohesive_energy_eV_per_atom": 4.06, "band_gap_eV": 0.0, "states_at_fermi_level_per_eV_per_atom": 0.42, "unenhanced_sommerfeld_coefficient_mJ_per_K2_per_mol_of_atoms": 0.99, "density_g_per_cm3": 9.84, "volume_Å3_per_atom": 13.25, "magnetic_order": "antiferromagnetic", "kind_of_order_is_decided_in_this_method": false, "net_moment_μB_per_formula_unit": 0.0, "dimensions_of_bonding": 3, "is_polar": false, "nearest_neighbours_Å": {"Pd–Cu": 2.6, "Mn–Cu": 2.63}, "neighbours": {"Mn": "8 Cu at 2.63 Å and 4 Pd at 2.75 Å [cuboctahedron]", "Pd1": "8 Cu at 2.63 Å and 4 Mn at 2.75 Å [cuboctahedron]", "Pd2": "8 Cu (4 at 2.60 and 4 at 2.61 Å) and 4 Pd at 2.75 Å [cuboctahedron]", "Cu": "6 Pd (2 at 2.60, 2 at 2.61 and 2 at 2.63 Å), 2 Mn at 2.63 Å and 4 Cu at 2.75 Å [cuboctahedron]"}, "shortest_distances_of_other_pairs_Å": {"Mn–Mn": 3.89}, "lowest_mixture_of_other_formulas": [{"formula": "MnPd2Cu", "space_group": "P4/mmm", "share_of_atoms": 0.5, "formation_energy_eV_per_atom": -0.364, "structure_is_from": "OQMD"}, {"formula": "PdCu3", "space_group": "P4/mmm", "share_of_atoms": 0.5, "formation_energy_eV_per_atom": -0.102, "structure_is_from": "the Materials Project"}], "energy_above_that_mixture_meV_per_atom": 64}, "structure": {"cell": {"a": 3.887, "c": 14.038}, "sites": [["Mn", "2a", 0, 0, 0], ["Pd", "2b", 0, 0, 0.5], ["Pd", "4e", 0, 0, 0.2506], ["Cu", "8g", 0, 0.5, 0.126]], "relaxed_in": "r²SCAN", "before_relaxation": {"source": "a calculated one from the Alexandria database", "space_group": "I4/mmm", "cell": {"a": 3.911, "c": 14.297}, "sites": [["Mn", "2a", 0, 0, 0], ["Pd", "2b", 0, 0, 0.5], ["Pd", "4e", 0, 0, 0.2507], ["Cu", "8g", 0, 0.5, 0.125]]}}, "notes_on_the_results": {"notes": ["Another structure of this formula, one from Alexandria in space group Immm, lies 48 meV per atom below the crystal. That structure has a formation energy of −0.217 eV per atom and 13.2 Å³ per atom, and is listed with 8 atoms in its primitive cell. On its own mesh of k-points, that structure's gap is zero in r²SCAN.", "The magnetic order is undecided, since the lowest states are too close to rank with confidence."]}, "run_times": {"relaxation_and_ground_state": ["The learned potential PET-OMat, first guess at the structure, which DFT may not use (8 atoms): 10 s on 4 vCPUs (AMD EPYC).", "r²SCAN single point, 6 runs (spin-polarised): from 11 s (8 atoms, 100 k-points) to 43 s (16 atoms, 196 k-points, light settings) on 4 vCPUs (Intel Xeon), summing to 2.5 min.", "r²SCAN single point, 5 runs (spin-polarised): from 16 s (16 atoms, 200 k-points, light settings) to 1.8 min (32 atoms, 144 k-points, light settings) on 16 vCPUs (Intel Xeon), summing to 3.6 min.", "r²SCAN relaxation, 3 runs (spin-polarised): from 17 s (8 atoms, 400 k-points, 8 steps) to 25 s (8 atoms, 972 k-points, 5 steps) on 16 vCPUs, summing to 65 s.", "r²SCAN single point with band energies (16 atoms, 486 k-points, bands at 123 k-points, spin-polarised): 27 s on 16 vCPUs (AMD EPYC).", "Together these used 93 vCPU-minutes."]}}